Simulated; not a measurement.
{"formula": "GaAl3N4", "space_group": "Pm", "property": "Bader charges", "method": {"name": "r²SCAN, with Bader's analysis of the density", "program": "our DFT code", "known_error": "In our tests on over 100 crystals, our DFT code's and VASP's mean charges of an element differed by 0.01 e in the median, and by about 0.3 e at most, in perchlorates, where our DFT code's match a calculation with all the electrons."}, "notes": ["Sites are numbered by element in the order of the structure's list, and are given only where an element's atoms differ by 0.05 e or more.", "A Bader charge is not an oxidation state: in a salt it's usually smaller, and in an alloy it also counts how the atoms share the space.", "Our own script averages the atoms' charges, and gives any maximum of the density on a bond between two like atoms of a non-metal or metalloid to those atoms.", "The remaining notes are on the crystal's structure and ground state.", "The gap in r²SCAN is typically 20 to 30% too narrow, by our tests."], "structure": {"cell": {"a": 5.038, "b": 3.125, "c": 5.411, "beta": 90.04}, "sites": [["Ga", "1a", 0, 0, 0], ["Al", "1a", 0.4985, 0, 0.3346], ["Al", "1b", 0.4988, 0.5, 0.8313], ["Al", "1b", 0.9992, 0.5, 0.4989], ["N", "1a", 0.3888, 0, 0.9999], ["N", "1a", 0.8761, 0, 0.3403], ["N", "1b", 0.3768, 0.5, 0.4991], ["N", "1b", 0.8741, 0.5, 0.8255]], "relaxed_in": "r²SCAN", "starting_structure": "a calculated one from the Materials Project"}, "values": {"mean_charges_e": {"Ga": 1.65, "Al": 2.49, "N": -2.28}, "charges_of_unlike_sites_e": {"N1": -2.28, "N2": -2.27, "N3": -2.48, "N4": -2.07}, "mean_basin_volumes_Å3": {"Ga": 9.0, "Al": 3.8, "N": 16.2}}, "ground_state": {"method": "r²SCAN", "program": "our DFT code", "energy_above_hull_meV_per_atom": 4, "magnetic_order": "none"}, "run_times": {"this_property": ["Our DFT code, r²SCAN single point with Bader charges (8 atoms, 450 k-points): 25 s on 4 vCPUs (Intel Xeon)."]}}